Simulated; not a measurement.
{"formula": "Rb4GeS4", "space_group": "P4_2/nmc", "property": "effective masses", "method": {"name": "r²SCAN+rVV10 without spin–orbit coupling or phonons, as the bare bands' conductivity masses, averaged over each edge's carriers at 300 K", "program": "The DFT code and BoltzTraP2 26.3.1", "known_error": "We have no test on bands as narrow as its holes', whose masses depend strongly on the functional, and whose real carriers often hop as small polarons, while in our tests the electrons' masses of 12 semiconductors were 8% off HSE06's."}, "notes": ["A carrier's mass is the harmonic mean over directions.", "The distance to the next band is the least at one k-point, among the states within 0.1 eV of the edge.", "Spin–orbit coupling splits a degenerate valence top, and can make the holes' density-of-states mass lighter.", "The remaining notes are on the crystal's structure and ground state.", "The gap in r²SCAN+rVV10 is typically 20 to 30% too narrow, by our tests."], "caution": "The crystal's structure or ground state is in some doubt; see the notes after the results.", "values": {"electron_mass_mₑ": 0.46, "electron_masses_by_direction_mₑ": {"in the ab plane": 0.44, "along c": 0.52}, "electron_density_of_states_mass_mₑ": 0.44, "effective_density_of_conduction_states_at_300_K_per_cm3": 7.4e+18, "conduction_bottom_at": "Γ", "distance_to_the_next_conduction_band_eV": 0.16, "hole_mass_mₑ": 8.4, "hole_masses_by_direction_mₑ": {"in the ab plane": 7.1, "along c": 13}, "hole_density_of_states_mass_mₑ": 8.6, "effective_density_of_valence_states_at_300_K_per_cm3": 6.4e+20, "valence_top_at": "Γ", "distance_to_the_next_valence_band_eV": 0.0}, "structure": {"origin_choice": 2, "cell": {"a": 9.102, "c": 6.903}, "sites": [["Rb", "8g", 0.25, 0.0268, 0.5951], ["Ge", "2a", 0.75, 0.25, 0.75], ["S", "8g", 0.25, 0.5458, 0.0715]], "relaxed_in": "r²SCAN+rVV10", "starting_structure": "a calculated one from the Alexandria database"}, "ground_state": {"method": "r²SCAN+rVV10", "program": "dft", "energy_above_hull_meV_per_atom": 19, "magnetic_order": "none"}, "notes_on_the_results": {"notes": ["Two bands meet at the valence top, to within 5 meV.", "The remaining notes are on the crystal's structure and ground state.", "The crystal lies 19 meV per atom above another structure of this formula, one built by analogy with a form of K₄GeS₄, in space group P-43n."]}, "run_times": {"this_property": ["r²SCAN+rVV10 single point with band energies, 5 runs (18 atoms, 16 k-points): from 9 s (bands at 18 k-points) to 45 s (bands at 320 k-points) on 16 vCPUs (Intel Xeon), summing to 2.2 min.", "r²SCAN+rVV10 single point with band energies (18 atoms, 16 k-points, bands at 3 k-points): 7 s on 4 vCPUs (AMD EPYC).", "BoltzTraP2, band interpolation and Boltzmann transport (18 atoms, 12 bands, 162 irreducible k-points): 5 s on 4 vCPUs (AMD EPYC).", "Together these used 36 vCPU-minutes."]}}